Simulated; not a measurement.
{"formula": "Li2Ba2SbAs", "space_group": "P-6m2", "property": "point defect", "of": {"defect": "K on Ba's site"}, "method": {"name": "r²SCAN+rVV10 supercell at one k-point, searched from several starting structures in PBEsol, corrected for its size, and set against HSE06's band edges", "program": "VASP 6.6.1, with our DFT code for the band edges and the permittivity, and pydefect 0.10.1 for the correction", "known_error": "Twenty-four acceptors' levels were 0.26 eV from measured ones on average, and mostly too deep; formation energies were 0.5 eV off for Schottky and Frenkel pairs, nearly all in halides, and a like calculation of neutral oxygen vacancies was 0.8 eV off."}, "notes": ["Charges from +1 to −1 were calculated, in a supercell of 48 atoms whose images lie 9.5 Å apart. There, at one mean-value k-point, away from Γ, VASP relaxed ten defect structures with PBEsol, and then, with r²SCAN+rVV10, the best at each charge that the defect held. A relaxation stops, often at its first step in the second functional, once it is predicted to gain under 4 meV more in the first or 8 meV in the second, and that gain is counted. One that runs out of steps may have up to 50 meV left. The size correction (after Kumagai and Oba) uses a static permittivity of 17 to 29 by axis.", "Only the nearest neighbours are listed, so longer bonds may be left out.", "The remaining notes are on the crystal's structure and ground state.", "Without spin–orbit coupling, a narrow gap in r²SCAN+rVV10 of a compound of Sb, Te, Hg or Tl can be too wide as well as too narrow.", "With spin–orbit coupling a gap in r²SCAN+rVV10 is usually too narrow, so it needn't be nearer the real one than the gap without."], "caution": "Some of these results are doubtful; see the notes after them.", "structure": {"cell": {"a": 4.76, "c": 8.955}, "sites": [["Li", "1a", 0, 0, 0], ["Li", "1d", "1/3", "2/3", 0.5], ["Ba", "2i", "2/3", "1/3", 0.2402], ["Sb", "1b", 0, 0, 0.5], ["As", "1c", "1/3", "2/3", 0]], "relaxed_in": "r²SCAN+rVV10", "starting_structure": "a calculated one from the Open Quantum Materials Database"}, "values": {"host_band_gap_eV": 1.34, "stable_charges": [0, -1], "transition_levels": [{"charges": "0/-1", "above_valence_band_eV": 0.01, "below_conduction_band_eV": 1.33, "kind": "shallow acceptor"}], "formation_energy_with_fermi_level_at_valence_band_top_eV": {"0": 0.65, "-1": 0.66}, "formation_energy_with_fermi_level_in_mid_gap_eV": -0.01, "growth_for_these_energies": {"favours_the_defect": "most", "chemical_potentials_from_elements_at_0_K_eV": {"K": -0.49, "Ba": -1.88}, "in_equilibrium_with": ["the phases into which the crystal would decompose, in its place", "solid LiBaAs (structure by analogy)", "solid LiBaSb from the Materials Project", "solid K₃Sb from the Materials Project", "solid Li₄Ba₃As₄ from the Materials Project", "solid Li₄BaAs₂ from OQMD"]}}, "ground_state": {"method": "r²SCAN+rVV10", "program": "our DFT code", "energy_above_hull_meV_per_atom": 14, "magnetic_order": "none"}, "notes_on_the_results": {"notes": ["Aligned by the mean electrostatic potential, HSE06's valence-band top lies 0.20 eV below r²SCAN+rVV10's, and its conduction-band bottom 0.12 eV above r²SCAN+rVV10's, whose gap is 1.03 eV with the supercell's settings. These values leave out spin–orbit coupling, which narrows the ground state's gap by 0.16 eV. Unless it is said below, a deep level stays put while those edges move, so its depth changes by that edge's shift.", "The level (0/−1) is shallow: no deeper state of its hole was found by a search that began in PBEsol, and a hydrogen-like model with a calculated band mass of 0.37 free-electron masses binds it by roughly 0.012 eV.", "At a charge of −1, it has 6 Li at 3.39 to 3.52 Å, 3 As at 3.61 Å, 3 Sb at 3.63 Å and 2 Ba at 4.29 to 4.58 Å, where Ba had 6 Li at 3.49 to 3.60 Å, 3 As at 3.49 Å, 3 Sb at 3.60 Å and 2 Ba at 4.30 to 4.65 Å.", "These energies put the crystal 14 meV per atom above its competing phases of other formulas, which is within the functional's error, so it is taken as level with them, which narrows the chemical potentials' range or fixes them.", "With the Fermi level at the valence-band top, the formation energy is 2.57 eV at a charge of +1. By these runs that charge is never stable, and in a larger cell the defect may not keep it.", "With the Fermi level less than 0.68 eV below the conduction-band bottom its energy is below zero, so it would form until it had pushed the Fermi level back."]}, "run_times": {"this_property": ["Our DFT code, r²SCAN single point, 2 runs (6 atoms): 8 s (75 k-points) and 16 s (320 k-points) on 4 vCPUs (Intel Xeon).", "Our DFT code, r²SCAN single point with band energies, 3 runs (6 atoms): from 9 s (75 k-points, bands at 18 k-points) to 17 s (75 k-points, bands at 56 k-points) on 4 vCPUs (Intel Xeon), summing to 39 s.", "Our DFT code, HSE06 single point with band energies (6 atoms, 108 k-points, bands at 1 k-point): 53 s on 16 vCPUs (Intel Xeon).", "Our DFT code, r²SCAN DFPT Γ-point phonons, permittivity and Born charges with their ground state (6 atoms, 196 k-points, further k-points of its own for the field's response): 49 s on 16 vCPUs (Intel Xeon).", "pydefect, finite-size charge corrections, 12 runs: 2 to 3 s each on 4 vCPUs, summing to 28 s.", "Its runs, timed or not, include those on the perfect crystal, and any on an element, but not those behind its hull of competing phases."]}}